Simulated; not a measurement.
{"material": "amorphous Si₁₅Se₈₅", "family": "infrared chalcogenide glasses", "design": {"base": "Se", "second": "Si", "second_percent": 15, "third": null, "third_percent": 0, "fourth": null, "fourth_percent": 0}, "nominal_atomic_percent": {"Se": 85.0, "Si": 15.0}, "method": "One cell of this glass, which learned potentials quenched from the melt and DFT then relaxed. One cell's values scatter about the glass's. The melts were cooled under a load, which was chosen to bring six trial glasses near their measured densities. So fast a quench leaves more disorder than a real glass has, and the composition may really crystallise or unmix. VASP then calculated the cells in r²SCAN+rVV10 at one k-point, without spin. A cell counts as relaxed if no force is over 0.15 eV/Å. A learned potential proposes how the ions follow a strain or a field, and directions in which it slides are pinned. That can leave one cell's modulus a fifth too high. The moduli are Voigt's averages, an upper bound. Neighbours are counted within 0.4 Å of the sum of their covalent radii but not across four-membered rings, and their means are over the atoms. The mean bond length averages each kind of bond's median. The formation energy is from the elements' crystals and molecules, whose runs had their own cutoff and k-meshes, with no correction. The electrons' responses are plain r²SCAN's. The spectrum is of independent electrons on a finer mesh, with the empty bands raised by HSE06's shift. Tauc's line is fitted where α is 100,000 to 400,000 per cm. The index is at 1550 nm, from that spectrum alone. The index leaves out the defects' absorption, below the Tauc gap or under 0.25 eV in r²SCAN. A nearly gapless cell's index can be a fifth from the others'.", "check_against_measurements": {"summary": "Against measurements on chalcogenide films and glasses, this method's mean error, and its root-mean-square error in a change, were: density 3% low and 4% (32 cases, and 1 with no value); Young's modulus 14% low and 20% (32 cases); index 7% high and 11% (18 cases); dielectric constant κ 4% high and 24% (8 cases, and 2 with no value); Tauc gap 22% low and 29% (27 cases). Over amorphous materials of all sorts, they were 1% high and 2% for 50 bond lengths, and 1% high and 13% for 53 coordination numbers. Between like materials the Tauc gap did no better than predicting no change. There were too few cases to judge dielectric constant κ. No formation energy or thermal conductivity was compared.", "properties": {"density": {"bar": "met", "least_change_taken_as_resolved": "10%"}, "Young's modulus": {"bar": "missed, with an error in a change of 20%, against a bar of 13% and 44% for predicting no change", "least_change_taken_as_resolved": "22%"}, "refractive index": {"bar": "missed, with an error in a change of 11%, against a bar of 3.5% and 22% for predicting no change", "least_change_taken_as_resolved": "13%"}, "mean bond length": {"bar": "missed, with an error in a change of 2.7% among films, against a bar of 2% and 22% for predicting no change", "least_change_taken_as_resolved": "4%"}, "mean coordination number": {"bar": "missed, with an error in a change of 13% (15% among films), against a bar of 10% and 69% for predicting no change", "least_change_taken_as_resolved": "17%"}}, "failed": {"Tauc gap, between like materials": "an error in a change of 29%, against a bar of 9% and 24% for predicting no change"}}, "atoms_in_the_cell": {"Se": 85, "Si": 15}, "density_g_per_cm3": 3.843, "youngs_modulus_gpa": 10.871, "mean_coordination": 2.3, "mean_bond_length_angstrom": 2.319, "formation_energy_ev_per_atom": -0.137, "static_dielectric_constant": 6.599, "refractive_index": 2.348, "tauc_gap_ev": 1.613, "bulk_modulus_gpa": 9.499, "shear_modulus_gpa": 4.152, "electronic_dielectric_constant": 5.609, "hse06_gap_between_levels_at_gamma_ev": 2.002, "failures": [], "structure_from_the_learned_potential": {"cubic_cell_side_angstrom": 14.513, "positions_angstrom": {"Se": [[1.733, 12.768, 9.064], [13.719, 3.337, 6.589], [4.902, 5.47, 7.715], [2.515, 2.368, 12.188], [1.002, 14.346, 10.694], [1.994, 0.751, 6.131], [6.045, 3.456, 12.776], [8.785, 10.711, 5.985], [9.56, 4.659, 10.422], [5.904, 6.745, 0.795], [4.202, 11.664, 13.866], [10.437, 2.244, 3.508], [9.495, 1.073, 10.666], [8.86, 14.205, 5.112], [3.472, 12.514, 4.293], [9.407, 6.09, 0.371], [0.897, 11.589, 1.868], [4.161, 2.097, 9.103], [3.436, 1.642, 2.799], [7.047, 9.502, 9.109], [7.805, 4.623, 4.236], [1.264, 7.08, 9.906], [2.483, 5.823, 11.396], [4.224, 13.47, 0.842], [12.455, 5.055, 2.404], [11.699, 12.456, 3.178], [3.981, 13.185, 8.665], [0.421, 5.854, 14.422], [12.986, 4.032, 11.494], [10.547, 0.216, 14.223], [5.528, 2.662, 2.634], [12.819, 2.238, 9.956], [2.726, 8.854, 4.173], [8.129, 6.939, 3.919], [10.85, 9.736, 6.67], [0.165, 2.354, 8.567], [12.974, 2.918, 13.531], [7.746, 9.79, 13.935], [1.25, 4.173, 1.301], [8.328, 9.517, 1.71], [5.366, 10.232, 7.536], [14.471, 0.665, 3.348], [1.504, 9.783, 7.694], [12.464, 11.684, 13.872], [7.851, 2.761, 7.566], [12.463, 0.294, 6.228], [4.124, 9.802, 0.818], [10.235, 2.57, 7.354], [0.221, 5.385, 6.307], [9.005, 6.42, 7.426], [12.385, 6.895, 9.053], [6.176, 5.389, 9.699], [0.726, 14.344, 14.276], [2.238, 6.973, 13.463], [6.113, 8.984, 5.704], [7.371, 13.383, 8.434], [12.839, 10.541, 10.178], [1.926, 5.847, 2.919], [9.696, 8.402, 10.714], [5.521, 4.225, 4.472], [14.164, 9.625, 2.296], [6.942, 14.371, 13.204], [5.519, 0.696, 5.868], [3.123, 4.056, 8.335], [7.174, 1.995, 14.173], [1.128, 10.818, 12.69], [2.963, 8.545, 8.96], [6.107, 10.272, 11.057], [11.337, 4.316, 4.317], [5.004, 8.361, 12.022], [9.279, 12.209, 11.653], [1.036, 8.501, 5.754], [12.862, 8.109, 12.698], [3.873, 3.302, 13.776], [13.498, 0.53, 1.229], [5.694, 11.95, 3.82], [10.682, 2.569, 14.046], [2.156, 4.861, 4.983], [2.859, 14.461, 12.11], [11.704, 8.917, 4.662], [11.319, 6.884, 1.523], [4.426, 7.504, 5.059], [10.797, 12.816, 8.313], [14.301, 11.814, 5.407], [6.247, 13.364, 1.963]], "Si": [[3.864, 0.613, 7.421], [0.149, 12.118, 14.294], [10.493, 1.204, 5.534], [8.996, 12.799, 6.925], [9.211, 13.505, 9.773], [3.67, 0.246, 4.647], [12.962, 10.689, 3.924], [10.141, 6.606, 9.378], [11.981, 8.492, 10.634], [9.103, 14.317, 12.507], [8.088, 4.73, 8.678], [7.957, 7.26, 1.68], [5.745, 8.719, 14.162], [13.214, 13.59, 4.441], [13.462, 10.287, 12.361]]}}, "structure_relaxed_by_dft": {"cubic_cell_side_angstrom": 14.553, "positions_angstrom": {"Se": [[1.731, 12.85, 9.115], [13.723, 3.38, 6.651], [4.883, 5.489, 7.661], [2.541, 2.419, 12.185], [1.063, 14.445, 10.74], [1.99, 0.788, 6.174], [6.11, 3.407, 12.818], [8.813, 10.626, 6.198], [9.563, 4.725, 10.406], [5.956, 6.679, 0.766], [4.217, 11.62, 13.958], [10.391, 2.194, 3.548], [9.477, 1.068, 10.74], [8.917, 14.123, 5.133], [3.434, 12.579, 4.332], [9.467, 5.98, 0.325], [0.943, 11.648, 1.857], [4.134, 2.071, 9.12], [3.403, 1.722, 2.803], [6.966, 9.61, 9.153], [7.814, 4.648, 4.399], [1.296, 6.939, 9.83], [2.536, 5.768, 11.385], [4.255, 13.449, 0.882], [12.496, 4.884, 2.414], [11.767, 12.538, 3.194], [3.987, 13.199, 8.653], [0.44, 5.947, 14.439], [12.94, 4.168, 11.591], [10.524, 0.265, 14.298], [5.482, 2.766, 2.639], [12.829, 2.388, 10.024], [2.729, 9.029, 4.226], [8.175, 6.935, 3.88], [10.945, 9.752, 6.729], [0.152, 2.481, 8.643], [12.928, 3.031, 13.624], [7.775, 9.732, 13.913], [1.269, 4.223, 1.237], [8.413, 9.438, 1.627], [5.329, 10.237, 7.494], [14.474, 0.741, 3.369], [1.467, 9.795, 7.764], [12.562, 11.834, 13.874], [7.853, 2.764, 7.58], [12.488, 0.294, 6.282], [4.203, 9.759, 0.877], [10.221, 2.473, 7.427], [0.169, 5.444, 6.258], [9.157, 6.39, 7.345], [12.512, 6.882, 9.125], [6.223, 5.512, 9.606], [0.773, 14.469, 14.344], [2.26, 7.002, 13.413], [6.102, 8.944, 5.691], [7.392, 13.413, 8.464], [12.943, 10.592, 10.185], [2.019, 5.78, 2.926], [9.77, 8.493, 10.562], [5.551, 4.217, 4.599], [14.214, 9.703, 2.277], [6.934, 14.348, 13.284], [5.524, 0.708, 5.83], [3.145, 4.073, 8.377], [7.114, 1.925, 14.291], [1.167, 10.883, 12.717], [2.954, 8.496, 8.952], [5.981, 10.299, 11.106], [11.346, 4.242, 4.343], [4.949, 8.339, 12.065], [9.261, 12.228, 11.709], [1.031, 8.59, 5.777], [12.831, 8.233, 12.762], [3.913, 3.352, 13.77], [13.541, 0.557, 1.239], [5.648, 11.961, 3.892], [10.644, 2.616, 14.108], [2.087, 4.766, 4.992], [2.913, 14.55, 12.186], [11.798, 8.995, 4.69], [11.409, 6.716, 1.475], [4.397, 7.535, 4.931], [10.831, 12.859, 8.391], [14.381, 11.89, 5.418], [6.249, 13.379, 2.049]], "Si": [[3.884, 0.601, 7.417], [0.211, 12.221, 14.325], [10.489, 1.146, 5.571], [9.037, 12.785, 6.995], [9.218, 13.534, 9.834], [3.646, 0.297, 4.64], [13.04, 10.776, 3.928], [10.242, 6.628, 9.327], [12.054, 8.548, 10.64], [9.092, 14.342, 12.577], [8.134, 4.775, 8.626], [8.023, 7.184, 1.626], [5.771, 8.666, 14.183], [13.265, 13.67, 4.478], [13.531, 10.387, 12.388]]}}, "run_times": ["melt and quench on a learned NEP in LAMMPS, and an anneal on PET-MAD-S 1.6, 6 runs (100 atoms): 1,181 to 1,226 s each on 4 vCPUs (AMD EPYC).", "r²SCAN+rVV10 relaxation in VASP, 6 runs (100 atoms): 349 to 1,732 s each on 16 vCPUs (AMD EPYC, Intel Xeon).", "r²SCAN response to a field in VASP, 3 runs (100 atoms): 1,344 to 3,631 s each on 16 vCPUs (AMD EPYC, Intel Xeon).", "r²SCAN+rVV10 force constants in VASP, 3 runs (100 atoms): 636 to 708 s each on 16 vCPUs (AMD EPYC).", "r²SCAN+rVV10 elastic constants in VASP, 5 runs (100 atoms): 890 to 1,360 s each on 16 vCPUs (AMD EPYC, Intel Xeon).", "HSE06 levels in VASP, 4 runs (100 atoms): 193 to 267 s each on 16 vCPUs (AMD EPYC, Intel Xeon).", "r²SCAN optical spectrum in VASP, 4 runs (100 atoms): 373 to 891 s each on 16 vCPUs (AMD EPYC, Intel Xeon).", "r²SCAN response to a field in VASP, with no result: 6,404 s on 16 vCPUs (AMD EPYC).", "r²SCAN+rVV10 elastic constants in VASP, with no result: 1,311 s on 16 vCPUs (AMD EPYC)."]}